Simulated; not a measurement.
{"formula": "MgFe3Rh4", "space_group": "R-3m", "property": "electric field gradients and quadrupole couplings", "method": {"name": "r²SCAN", "program": "dft", "known_error": "In our tests on 74 crystals, none a known magnet or with a U, 83 quadrupole couplings lay typically 10% from the measured ones, but small ones can be far off, and in four salts with nearly degenerate d orbitals Fe's Mössbauer splittings were mostly 1.6 to 3 times too large."}, "notes": ["The gradients are for atoms at rest. Vzz is the tensor's principal value of largest size. A coupling is the size of eQVzz/h, for the isotope's tabulated quadrupole moment Q (Stone, IAEA, INDC(NDS)-0833, 2021). A site's number counts its element's sites in the structure's order.", "The gradients are those of the magnetic state, whose order, uneven filling of the orbitals or slight distortion can give a site a gradient or an asymmetry that the structure's symmetry forbids. Where it makes a site's atoms differ, the largest is given. An NQR line leaves out the hyperfine field of that order, which would split it.", "The remaining notes are on the crystal's structure and ground state.", "r²SCAN can give a metal moments that are too large, or that the real one lacks, and can choose the wrong order."], "caution": "The crystal's structure or ground state is in some doubt; see the notes after the results.", "values": {"sites": {"Mg": {"Vzz_1e21_V_per_m2": 0.15, "asymmetry": 0.0, "Vzz_axis": "along c (towards a neighbouring Rh)", "isotope": "25Mg", "quadrupole_coupling_size_MHz": 0.7, "highest_NQR_line_MHz": 0.21}, "Fe1": {"Vzz_1e21_V_per_m2": -0.76, "asymmetry": 0.0}, "Fe2": {"Vzz_1e21_V_per_m2": 0.23, "asymmetry": 0.0}, "Rh1": {"Vzz_1e21_V_per_m2": 0.84, "asymmetry": 0.0}, "Rh2": {"Vzz_1e21_V_per_m2": -0.92, "asymmetry": 0.0}}}, "structure": {"cell": {"a": 4.26, "c": 20.897}, "sites": [["Mg", "3a", 0, 0, 0], ["Fe", "3b", 0, 0, 0.5], ["Fe", "6c", 0, 0, 0.2513], ["Rh", "6c", 0, 0, 0.1281], ["Rh", "6c", 0, 0, 0.3781]], "relaxed_in": "r²SCAN", "starting_structure": "a guess, made by putting other elements into another crystal's structure, and relaxing or resizing it with learned potentials"}, "ground_state": {"method": "r²SCAN", "program": "dft", "energy_above_hull_meV_per_atom": 0, "magnetic_order": "ferromagnetic"}, "notes_on_the_results": {"notes": ["At Fe1, Fe2, Rh1 and Rh2, a coarser mesh of k-points may change the gradient by up to a quarter, or by 0.04 × 10²¹ V/m² where it is small.", "The remaining notes are on the crystal's structure and ground state.", "The ground state leaves out spin–orbit coupling, which is strong on Rh, and can change or remove the moments, and with them the order and any gap."]}, "run_times": {"this_property": ["r²SCAN single point with electric field gradients, 2 runs (8 atoms, spin-polarised): 33 s (1,728 k-points) and 64 s (4,000 k-points) on 16 vCPUs (AMD EPYC)."]}}